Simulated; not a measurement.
{"material": "amorphous SiO₂/largely crystalline HfO₂ with an oxide layer of 50% Ca and 50% Nb, at 3.6×10¹⁴ cations/cm²", "family": "thinner and thicker dipole layers between amorphous silica and largely crystalline hafnia", "design": {"dopant": "Ca", "codopant": "Nb", "share": 50, "cations": 4}, "added_cations_1e14_per_cm2": {"Ca": 1.81, "Nb": 1.81}, "method": "Learned potentials made this structure. NEP89 quenched the two films, and PET-MAD relaxed them, and then, with every mass set to 25 u, melted the middle of the stack at 5000 K, held it at 3200 K for 4.5 ps, cooled it to 1400 K in 9 ps and then to 100 K, and relaxed it. r²SCAN at 500 eV (PAW, Γ point, dipole correction) then relaxed it for up to 12 steps, towards 0.12 eV/Å. Atoms tagged 0 stayed where the potentials put them, and those tagged 2 moved as one body. The undoped stacks' and crystalline oxides' values were calculated beforehand in the DFT code, with the same PAW files. A threshold shift is the vacuum step of a blank, which is the same stack with a layer of HfO₂, less this stack's. The blank's layer has as many cations as this one. What HSE06 adds to the blank is taken from a blank with eight. No cell was tested for whether bonds still join the silica to the hafnia.", "check_against_measurements": "At this dose the method failed its check. With La, Al and Y, mean shifts from the blank were 0.165 V off, where predicting no shift gives 0.166, though the three came out in the measured order. From the stack with no layer, which wasn't the check's zero, they were 0.05 V off. The measured values were interpolated or scaled from other doses, and the other elements and quantities are unchecked at this one. No measured shift was compared for Ca. No measured shift was compared for Nb.", "limits": "There is no silicon channel, gate metal or fixed charge, and the layer was put at the interface by hand. The potentials have no explicit long-range electrostatics. PET-MAD's energies favour large dipoles more than r²SCAN's do, so it probably exaggerates differences between layers. The slab's free faces can set its gap. The melt's height is fixed by an assumed volume for each oxide, which the added thickness mostly repeats.", "note": "This is one small glass. Its step scatters from glass to glass by 0.6 to 1.2 V, depending on the layer, so only the mean of many is a prediction. A state's shares are as the DFT code divides it among the atoms, and another division would give other shares.", "zero_of_the_shifts": "The blank only adds HfO₂ to HfO₂, which should shift nothing, yet its vacuum step lies 0.21 ± 0.05 V from that of the stack with no layer, for an unknown cause. So the zero of these shifts is unsure by about that much, and those from the blank were mostly more negative than the measured ones.", "threshold_shift_of_all_cells_V": {"mean": -0.224, "standard_error": 0.067, "cells": 128, "mean_from_the_stack_with_no_layer": -0.011}, "r2SCAN": {"vacuum_step_hafnia_less_silica_eV": -1.205, "slab_gap_eV": 3.233, "highest_filled_state_shares": {"Si": 0.04, "O": 0.95, "Hf": 0.0, "Nb": 0.0, "Ca": 0.01}, "lowest_empty_state_shares": {"Si": 0.02, "O": 0.31, "Hf": 0.03, "Nb": 0.64, "Ca": 0.0}, "threshold_shift_V": -0.13, "largest_force_left_eV_per_angstrom": 0.077, "dopants": {"Ca": {"effective_coordination_number": 4.52, "oxygen_bond_angstrom": 2.31, "share_of_its_oxygens_on_Si": 0.7, "share_of_its_oxygens_on_Hf": 0.9}, "Nb": {"effective_coordination_number": 4.86, "oxygen_bond_angstrom": 1.955, "share_of_its_oxygens_on_Si": 0.18, "share_of_its_oxygens_on_Hf": 0.82}}, "Si_O_Si_bridges": 41, "oxygens_on_one_Si": 14, "O_O_bonds": 0}, "structure_from_the_learned_potentials": {"cell_angstrom": [10.5, 10.5, 28.0], "elements": "Si O O Si Si O O O O Si O O O Si O Si O Si O O O O Si O Si Si Si Si O O Si O O O Si Si Si Si O O O O Si O O O Si O O O O O O O O Si O O O O O O O O O Si O Si O Si O Si O O O Hf O O Hf O Hf Hf Hf O O Hf Hf O Hf O O O Hf O Hf O O O O O Hf Hf O O Hf O Hf O O O O O O Hf Hf O O Hf O O O O O Hf O Hf O O O Hf O Hf O O O Hf Hf O O Hf O O O O O O Nb O O Nb O Ca O O Ca", "tags": "01111010111010101101110001110011001101001000010100111111110111100010000121221121212121122221121111212221221111211112212212112222221221121211212111111111111", "positions_angstrom": [[6.169, 8.598, 8.509], [0.757, 9.97, 11.452], [9.794, 3.005, 10.048], [9.707, 9.84, 11.007], [10.204, 6.199, 12.691], [3.147, 6.063, 6.75], [2.644, 8.215, 10.804], [7.966, 6.501, 6.006], [4.749, 7.976, 9.376], [8.56, 9.226, 13.928], [1.546, 0.89, 14.19], [3.481, 0.656, 8.169], [8.646, 6.359, 12.327], [1.668, 5.991, 7.44], [6.361, 7.653, 12.606], [1.436, 3.488, 6.14], [2.588, 9.419, 13.132], [2.897, 0.521, 13.293], [7.749, 8.847, 8.7], [5.163, 5.297, 15.512], [5.021, 1.216, 10.187], [9.68, 8.374, 10.305], [9.06, 3.06, 6.486], [9.16, 4.525, 7.13], [2.323, 1.757, 8.357], [10.021, 3.427, 11.625], [4.591, 4.989, 11.823], [3.362, 7.164, 9.812], [2.502, 4.258, 5.127], [5.231, 5.897, 5.35], [8.556, 7.659, 9.436], [0.101, 4.951, 11.702], [0.892, 1.212, 8.878], [1.892, 6.64, 8.919], [7.114, 6.561, 11.779], [0.972, 2.44, 14.027], [6.396, 6.218, 6.493], [1.664, 8.713, 11.939], [6.425, 4.864, 7.431], [9.197, 1.808, 7.52], [10.456, 5.829, 14.248], [5.918, 7.503, 7.349], [6.14, 3.351, 6.854], [2.119, 2.193, 6.804], [5.834, 2.175, 7.923], [2.899, 2.696, 9.574], [3.899, 4.96, 5.777], [6.208, 5.19, 11.786], [10.445, 3.09, 5.546], [4.702, 3.563, 6.104], [0.71, 7.511, 12.507], [2.99, 1.196, 11.837], [0.647, 2.562, 12.428], [8.672, 3.164, 12.572], [3.819, 5.839, 10.666], [3.822, 2.129, 10.806], [4.418, 3.372, 11.606], [9.225, 0.511, 9.98], [7.493, 2.953, 5.971], [3.989, 5.106, 13.324], [7.384, 6.863, 10.194], [8.861, 9.645, 12.385], [4.129, 1.163, 14.153], [9.209, 6.753, 8.337], [0.376, 6.528, 6.519], [5.028, 0.92, 8.588], [4.303, 3.101, 16.566], [9.854, 1.72, 9.002], [5.696, 10.062, 8.088], [9.309, 6.097, 6.889], [1.32, 4.409, 7.5], [3.63, 8.605, 15.819], [7.337, 10.203, 21.055], [2.799, 9.901, 16.427], [2.084, 2.467, 22.82], [5.588, 3.838, 21.345], [1.61, 6.466, 18.725], [8.585, 7.723, 14.587], [3.839, 6.422, 22.448], [0.141, 4.858, 16.694], [2.087, 3.837, 21.348], [3.645, 6.926, 18.896], [9.086, 9.089, 21.348], [5.385, 0.385, 17.055], [5.59, 5.277, 22.871], [5.863, 0.549, 15.172], [7.524, 2.732, 18.785], [7.336, 7.677, 20.864], [0.339, 6.424, 22.448], [0.334, 7.676, 20.863], [9.087, 7.718, 22.821], [5.564, 3.52, 19.16], [0.985, 9.32, 15.595], [5.589, 0.027, 22.871], [4.359, 3.498, 14.602], [0.227, 7.673, 16.466], [9.102, 3.839, 19.222], [8.344, 1.056, 18.464], [2.084, 7.717, 22.823], [7.129, 9.853, 14.253], [2.086, 9.088, 21.349], [7.339, 6.423, 22.447], [3.832, 7.676, 20.864], [1.908, 3.795, 19.189], [0.337, 1.174, 22.446], [0.337, 10.201, 21.057], [0.267, 4.912, 18.624], [3.795, 5.175, 17.886], [2.339, 8.843, 19.124], [2.217, 3.381, 14.512], [0.333, 2.425, 20.861], [7.834, 1.392, 15.712], [0.219, 9.981, 17.343], [0.319, 8.164, 18.577], [8.758, 10.499, 16.91], [9.087, 0.027, 22.871], [3.831, 2.425, 20.862], [7.326, 7.752, 18.604], [0.339, 4.953, 21.058], [2.088, 0.026, 22.872], [3.115, 1.2, 18.584], [5.584, 2.468, 22.817], [9.047, 8.889, 19.247], [9.235, 6.253, 15.986], [2.09, 5.275, 22.873], [3.838, 1.174, 22.446], [9.084, 2.468, 22.817], [3.838, 4.952, 21.058], [5.585, 7.718, 22.819], [9.088, 3.839, 21.345], [7.068, 3.717, 17.122], [7.338, 1.175, 22.444], [3.836, 10.201, 21.058], [7.564, 8.994, 17.059], [4.148, 7.942, 17.219], [5.587, 9.089, 21.347], [3.651, 3.046, 18.526], [7.333, 2.428, 20.861], [5.74, 6.348, 18.832], [4.024, 10.057, 18.257], [9.088, 5.277, 22.871], [7.237, 6.415, 16.849], [7.338, 4.954, 21.055], [4.855, 9.11, 14.962], [5.56, 8.981, 19.231], [2.443, 7.76, 15.157], [5.758, 5.048, 17.274], [10.083, 2.577, 14.836], [9.703, 9.974, 14.881], [8.185, 2.984, 14.436], [6.205, 2.624, 14.302], [6.274, 7.374, 14.725], [9.39, 6.548, 18.325], [8.182, 4.688, 14.964], [1.888, 5.57, 15.301]]}, "structure_after_r2SCAN": {"cell_angstrom": [10.5, 10.5, 28.0], "elements": "Si O O Si Si O O O O Si O O O Si O Si O Si O O O O Si O Si Si Si Si O O Si O O O Si Si Si Si O O O O Si O O O Si O O O O O O O O Si O O O O O O O O O Si O Si O Si O Si O O O Hf O O Hf O Hf Hf Hf O O Hf Hf O Hf O O O Hf O Hf O O O O O Hf Hf O O Hf O Hf O O O O O O Hf Hf O O Hf O O O O O Hf O Hf O O O Hf O Hf O O O Hf Hf O O Hf O O O O O O Nb O O Nb O Ca O O Ca", "tags": "01111010111010101101110001110011001101001000010100111111110111100010000121221121212121122221121111212221221111211112212212112222221221121211212111111111111", "positions_angstrom": [[6.169, 8.598, 8.509], [0.765, 10.052, 11.278], [9.779, 3.048, 10.001], [9.698, 9.88, 10.925], [10.137, 6.395, 12.628], [3.147, 6.063, 6.75], [2.677, 8.235, 10.825], [7.966, 6.501, 6.006], [4.74, 8.028, 9.356], [8.438, 9.519, 13.832], [1.411, 1.136, 14.091], [3.481, 0.656, 8.169], [8.568, 6.588, 12.343], [1.668, 5.991, 7.44], [6.231, 7.812, 12.426], [1.436, 3.488, 6.14], [2.503, 9.653, 13.063], [2.778, 0.764, 13.213], [7.749, 8.847, 8.7], [4.954, 5.701, 15.386], [4.995, 1.238, 10.181], [9.657, 8.387, 10.294], [9.06, 3.06, 6.486], [9.16, 4.525, 7.13], [2.323, 1.757, 8.357], [9.944, 3.61, 11.535], [4.597, 5.061, 11.732], [3.36, 7.206, 9.78], [2.502, 4.258, 5.127], [5.231, 5.897, 5.35], [8.546, 7.657, 9.423], [-0.035, 5.16, 11.59], [0.892, 1.212, 8.878], [1.892, 6.64, 8.919], [7.056, 6.678, 11.736], [0.85, 2.708, 13.982], [6.396, 6.218, 6.493], [1.661, 8.841, 11.875], [6.425, 4.864, 7.431], [9.197, 1.808, 7.52], [10.374, 6.076, 14.195], [5.918, 7.503, 7.349], [6.14, 3.351, 6.854], [2.119, 2.193, 6.804], [5.834, 2.175, 7.923], [2.926, 2.773, 9.484], [3.899, 4.96, 5.777], [6.206, 5.28, 11.822], [10.445, 3.09, 5.546], [4.702, 3.563, 6.104], [0.669, 7.684, 12.448], [2.882, 1.381, 11.74], [0.587, 2.822, 12.379], [8.582, 3.372, 12.465], [3.863, 5.856, 10.534], [3.825, 2.226, 10.736], [4.479, 3.45, 11.508], [9.175, 0.53, 9.914], [7.493, 2.953, 5.971], [3.885, 5.234, 13.169], [7.365, 6.842, 10.141], [8.868, 9.792, 12.301], [3.992, 1.458, 14.058], [9.209, 6.753, 8.337], [0.376, 6.528, 6.519], [5.028, 0.92, 8.588], [4.165, 3.555, 16.514], [9.854, 1.72, 9.002], [5.696, 10.062, 8.088], [9.309, 6.097, 6.889], [1.32, 4.409, 7.5], [3.481, 8.951, 15.685], [7.116, 10.737, 20.899], [2.656, 10.277, 16.233], [1.862, 3.001, 22.665], [5.366, 4.373, 21.19], [1.409, 6.929, 18.612], [8.433, 8.033, 14.508], [3.618, 6.956, 22.292], [-0.033, 5.227, 16.63], [1.866, 4.371, 21.192], [3.441, 7.385, 18.774], [8.865, 9.623, 21.192], [5.199, 0.831, 16.89], [5.369, 5.811, 22.716], [5.768, 0.836, 15.025], [7.324, 3.2, 18.636], [7.114, 8.211, 20.708], [0.118, 6.958, 22.292], [0.113, 8.21, 20.708], [8.866, 8.252, 22.665], [5.362, 4.034, 19.015], [0.827, 9.665, 15.464], [5.368, 0.561, 22.715], [4.218, 3.761, 14.534], [0.038, 8.046, 16.357], [8.859, 4.342, 19.084], [8.196, 1.555, 18.316], [1.863, 8.251, 22.667], [6.991, 10.158, 14.0], [1.865, 9.622, 21.194], [7.118, 6.958, 22.291], [3.611, 8.21, 20.709], [1.704, 4.283, 19.067], [0.116, 1.708, 22.29], [0.116, 10.736, 20.902], [0.054, 5.381, 18.542], [3.558, 5.639, 17.731], [2.133, 9.322, 18.967], [2.081, 3.637, 14.505], [0.112, 2.96, 20.706], [7.702, 1.678, 15.58], [0.109, 10.384, 17.197], [0.134, 8.615, 18.444], [8.623, 10.87, 16.867], [8.866, 0.561, 22.716], [3.609, 2.96, 20.706], [7.116, 8.197, 18.435], [0.118, 5.487, 20.902], [1.867, 0.56, 22.716], [2.924, 1.669, 18.403], [5.363, 3.003, 22.661], [8.835, 9.409, 19.039], [9.077, 6.586, 15.868], [1.869, 5.81, 22.717], [3.616, 1.709, 22.29], [8.863, 3.003, 22.661], [3.616, 5.486, 20.902], [5.364, 8.252, 22.664], [8.866, 4.374, 21.19], [6.863, 4.134, 16.965], [7.117, 1.709, 22.288], [3.615, 10.736, 20.902], [7.314, 9.441, 16.886], [3.994, 8.367, 17.112], [5.365, 9.624, 21.191], [3.444, 3.516, 18.432], [7.112, 2.962, 20.705], [5.527, 6.809, 18.696], [3.83, 10.522, 18.066], [8.867, 5.811, 22.716], [7.062, 6.806, 16.72], [7.117, 5.488, 20.9], [4.727, 9.422, 14.836], [5.35, 9.48, 19.081], [2.288, 8.069, 15.088], [5.541, 5.47, 17.145], [9.949, 2.849, 14.767], [9.532, 10.303, 14.79], [8.057, 3.276, 14.316], [6.07, 2.916, 14.214], [6.12, 7.686, 14.557], [9.183, 7.002, 18.235], [8.067, 4.986, 14.83], [1.787, 5.865, 15.349]]}, "run_times": ["melt and quench of 2 cells with the learned potential PET-MAD, 64 runs (155 atoms): 2,238 to 5,243 s each on 4 vCPUs (AMD EPYC, Intel Xeon).", "r²SCAN relaxation, 128 runs (155 atoms): 98 to 640 s each on 16 vCPUs (AMD EPYC, Intel Xeon).", "HSE06 single point, 4 runs (155 atoms): 400 to 647 s each on 16 vCPUs (AMD EPYC)."]}